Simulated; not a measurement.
{"formula": "MgHg2S3", "space_group": "Imm2", "property": "point defect", "of": {"defect": "Li on Hg's site"}, "method": {"name": "r²SCAN+rVV10 supercell at one k-point, searched from several starting structures in PBEsol, corrected for its size, and set against HSE06's band edges", "program": "VASP 6.6.1, with our DFT code for the band edges and the permittivity, and pydefect 0.10.1 for the correction", "known_error": "Twenty-four acceptors' levels were 0.26 eV from measured ones on average, and mostly too deep; formation energies were 0.5 eV off for Schottky and Frenkel pairs, nearly all in halides, and a like calculation of neutral oxygen vacancies was 0.8 eV off."}, "notes": ["Charges from +1 to −1 were calculated, in a supercell of 48 atoms whose images lie 10.1 Å apart. There, at one mean-value k-point, away from Γ, VASP relaxed ten defect structures with PBEsol, and then, with r²SCAN+rVV10, the best at each charge that the defect held. A relaxation stops, often at its first step in the second functional, once it is predicted to gain under 4 meV more in the first or 8 meV in the second, and that gain is counted. One that runs out of steps may have up to 50 meV left. The size correction (after Kumagai and Oba) uses a static permittivity of 13.0 to 15.6 by axis.", "The remaining notes are on the crystal's structure and ground state.", "Without spin–orbit coupling, a narrow gap in r²SCAN+rVV10 of a compound of Sb, Te, Hg or Tl can be too wide as well as too narrow."], "caution": "Some of these results are doubtful; see the notes after them.", "values": {"host_band_gap_eV": 1.54, "stable_charges": [1, -1], "further_charges_may_be_stable": true, "transition_levels": [{"charges": "+1/-1", "above_valence_band_eV": 0.03, "below_conduction_band_eV": 1.5}], "formation_energy_with_fermi_level_at_valence_band_top_eV": {"+1": 1.03, "-1": 1.1}, "formation_energy_with_fermi_level_in_mid_gap_eV": 0.33, "growth_for_these_energies": {"favours_the_defect": "most", "chemical_potentials_from_elements_at_0_K_eV": {"Li": -2.26, "Hg": -0.47}, "in_equilibrium_with": ["the phases into which the crystal would decompose, in its place", "solid HgS from the Materials Project", "solid MgS from the Materials Project", "solid Li₂S from the Materials Project", "solid MgS₂ (structure by analogy)"]}}, "structure": {"cell": {"a": 4.125, "b": 12.313, "c": 5.781}, "sites": [["Mg", "2a", 0, 0, 0], ["Hg", "4d", 0, 0.3348, 0.0057], ["S", "2b", 0, 0.5, 0.2739], ["S", "4d", 0, 0.161, 0.2455]], "relaxed_in": "r²SCAN+rVV10", "starting_structure": "a calculated one from the Alexandria database"}, "ground_state": {"method": "r²SCAN+rVV10", "program": "our DFT code", "energy_above_hull_meV_per_atom": 54, "magnetic_order": "none"}, "notes_on_the_results": {"notes": ["Aligned by the mean electrostatic potential, HSE06's valence-band top lies 0.36 eV below r²SCAN+rVV10's, and its conduction-band bottom 0.25 eV above r²SCAN+rVV10's, whose gap is 0.93 eV with the supercell's settings. These values leave out spin–orbit coupling, which narrows the ground state's gap by 0.02 eV. Unless it is said below, a deep level stays put while those edges move, so its depth changes by that edge's shift.", "The level (+1/−1) takes more than one electron at once, but there the charge 0 lies 0.00 eV higher by a hydrogen-like estimate, so near that a negative U isn't shown.", "At a charge of −1, it has 4 S at 2.44 Å, where Hg had 4 S at 2.55 Å. At a charge of +1, it has 4 S at 2.30 to 2.44 Å, where Hg had 4 S at 2.55 Å, and lies 0.4 Å off the site, and 2 S atoms have moved 1.0 to 1.2 Å off their sites, and two S have formed a bond of 2.11 Å.", "These energies put the crystal 54 meV per atom above its competing phases of other formulas, so it is taken as level with them, which narrows the chemical potentials' range or fixes them.", "With the Fermi level less than 0.44 eV below the conduction-band bottom its energy is below zero, so it would form until it had pushed the Fermi level back. No growth is in equilibrium with so unstable a crystal. Its own atoms' chemical potentials are on average 0.05 eV higher than those that are used, and one element's may be many times that, which would shift the formation energies, but not the levels.", "The level (+1/−1) lies inside r²SCAN's own valence band, and would leave the gap if it moved with that edge to HSE06's. The level (+1/−1) lies so near the valence-band top that the charge +1 may not be stable. This Li has no valence electron left to give once the defect's charge is −1, so at +1 the further holes are on the host's atoms. Only the nearest neighbours are listed, so longer bonds may be left out.", "Another form of this crystal is 1 meV per atom lower, so this one may be unstable to a distortion that this supercell can't hold."]}, "run_times": {"this_property": ["Our DFT code, r²SCAN single point, 2 runs (6 atoms): 4 s (64 k-points) and 12 s (243 k-points) on 4 vCPUs (Intel Xeon 6975P-C).", "Our DFT code, r²SCAN single point with band energies (6 atoms, 144 k-points, bands at 162 k-points): 7 s on 16 vCPUs (AMD EPYC).", "Our DFT code, r²SCAN single point with band energies (6 atoms, 144 k-points, bands at 4 k-points): 7 s on 4 vCPUs (Intel Xeon Platinum 8488C).", "Our DFT code, HSE06 single point (6 atoms, 135 k-points): 48 s on 16 vCPUs (AMD EPYC).", "Our DFT code, r²SCAN single point with band energies (6 atoms, 135 k-points, bands at 4 k-points): 10 s on 4 vCPUs (AMD EPYC).", "Our DFT code, r²SCAN DFPT Γ-point phonons, permittivity and Born charges with their ground state (6 atoms, 144 k-points, 972-point k-mesh for the density and further k-points of its own for the field's response): 58 s on 16 vCPUs (AMD EPYC).", "pydefect, finite-size charge corrections, 13 runs: 2 to 4 s each on 4 vCPUs (AMD EPYC), summing to 38 s.", "Its runs, timed or not, include those on the perfect crystal, and any on an element, but not those behind its hull of competing phases."]}}